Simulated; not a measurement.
{"formula": "C15H19NO3", "space_group": "P2_1", "property": "relaxed structure and formation energy", "method": {"name": "r²SCAN+rVV10", "program": "dft", "known_error": "On molecular and organic crystals with hydrogen in our tests, none with a Hubbard U, it put 14 formation energies 0.1 eV per atom below their measured enthalpies, and made volumes 5% too small, on average. Its competing phases and elements may have used any of our builds. Put on one zero, their energies agreed within 0.13 meV per atom in nine of ten, but about one magnetic run in fifty ended in another state."}, "notes": ["The hull is built from a list of measured and predicted phases of these elements, in the same method. Most of those were relaxed by a learned potential and then loosely by DFT, which in a few left the potential's cell as it was.", "The formation energy leaves out zero-point energy, which matters with so much hydrogen.", "The cohesive energy is relative to free atoms, and not to free molecules.", "An organic compound can lie far above the hull and still keep, since its bonds change only over high barriers.", "The groups are judged by their atoms' distances, and leave out bonds to metals.", "A label such as C1 counts that element's sites, in the structure's order.", "The formation energy is relative to graphite, H₂ molecules, O₂ molecules and N₂ molecules.", "Our list of phases has no other structure of this formula, so none was compared.", "In a crystal of molecules, the gap in r²SCAN+rVV10 was typically 35 to 45% narrower than by G₀W₀ in our tests."], "structure": {"cell": {"a": 7.505, "b": 9.201, "c": 9.501, "beta": 106.95}, "sites": [["C", "2a", 0.0242, 0, 0.1319], ["C", "2a", 0.012, 0.3717, 0.653], ["C", "2a", 0.0582, 0.5286, 0.0322], ["C", "2a", 0.1456, 0.2871, 0.5918], ["C", "2a", 0.1683, 0.7854, 0.3726], ["C", "2a", 0.1911, 0.3359, 0.4677], ["C", "2a", 0.2226, 0.1568, 0.6574], ["C", "2a", 0.2546, 0.7458, 0.8722], ["C", "2a", 0.2596, 0.5765, 0.0706], ["C", "2a", 0.2846, 0.4685, 0.841], ["C", "2a", 0.292, 0.6218, 0.7814], ["C", "2a", 0.3143, 0.2577, 0.4116], ["C", "2a", 0.3457, 0.0788, 0.6021], ["C", "2a", 0.3713, 0.4703, 0.0067], ["C", "2a", 0.3931, 0.1296, 0.4798], ["H", "2a", 0.0235, 0.1118, 0.9324], ["H", "2a", 0.022, 0.9739, 0.4096], ["H", "2a", 0.051, 0.1032, 0.1939], ["H", "2a", 0.0492, 0.4305, 0.0945], ["H", "2a", 0.14, 0.68, 0.3181], ["H", "2a", 0.1587, 0.9474, 0.1486], ["H", "2a", 0.1279, 0.4352, 0.4139], ["H", "2a", 0.1871, 0.1153, 0.7525], ["H", "2a", 0.2282, 0.7676, 0.4904], ["H", "2a", 0.199, 0.6348, 0.67], ["H", "2a", 0.2735, 0.8414, 0.3345], ["H", "2a", 0.251, 0.2872, -0.0012], ["H", "2a", 0.3213, 0.5872, 0.1891], ["H", "2a", 0.347, 0.2964, 0.314], ["H", "2a", 0.3658, 0.3957, 0.7931], ["H", "2a", 0.4012, 0.9769, 0.654], ["H", "2a", 0.4333, 0.6434, 0.776], ["H", "2a", 0.4897, 0.068, 0.4375], ["H", "2a", 0.5177, 0.5028, 0.0354], ["O", "2a", 0.2218, 0.8675, 0.8233], ["O", "2a", 0.2683, 0.7232, 0.015], ["O", "2a", 0.3633, 0.3292, 0.0653], ["N", "2a", 0.0966, 0.4048, 0.8113]], "relaxed_in": "r²SCAN+rVV10", "before_relaxation": {"source": "a measured one from the Crystallography Open Database", "space_group": "P2_1", "cell": {"a": 7.788, "b": 9.212, "c": 9.651, "beta": 107.02}, "sites": [["C", "2a", 0.0175, 0, 0.1338], ["C", "2a", 0.0203, 0.3744, 0.6537], ["C", "2a", 0.0608, 0.5262, 0.0285], ["C", "2a", 0.1505, 0.2908, 0.5931], ["C", "2a", 0.1526, 0.7864, 0.3709], ["C", "2a", 0.1939, 0.3402, 0.4713], ["C", "2a", 0.2263, 0.1606, 0.657], ["C", "2a", 0.2549, 0.7488, 0.8789], ["C", "2a", 0.2557, 0.5743, 0.0691], ["C", "2a", 0.2825, 0.4725, 0.8416], ["C", "2a", 0.29, 0.627, 0.7867], ["C", "2a", 0.3124, 0.2634, 0.416], ["C", "2a", 0.3447, 0.0841, 0.6015], ["C", "2a", 0.365, 0.4716, 0.005], ["C", "2a", 0.3892, 0.1361, 0.4813], ["H", "2a", 0.0085, 0.1028, 0.9395], ["H", "2a", 0.0112, 0.969, 0.4037], ["H", "2a", 0.0314, 0.0963, 0.1858], ["H", "2a", 0.0561, 0.4344, 0.0831], ["H", "2a", 0.1231, 0.6934, 0.3174], ["H", "2a", 0.1378, 0.9493, 0.1522], ["H", "2a", 0.1426, 0.429, 0.4256], ["H", "2a", 0.1949, 0.1267, 0.7425], ["H", "2a", 0.2017, 0.7689, 0.4782], ["H", "2a", 0.2035, 0.6373, 0.688], ["H", "2a", 0.2417, 0.8409, 0.3342], ["H", "2a", 0.2687, 0.2917, 0.0018], ["H", "2a", 0.3078, 0.5772, 0.177], ["H", "2a", 0.3421, 0.2998, 0.3298], ["H", "2a", 0.355, 0.4044, 0.7989], ["H", "2a", 0.3958, 0.9912, 0.6478], ["H", "2a", 0.414, 0.6434, 0.7801], ["H", "2a", 0.4713, 0.0816, 0.4447], ["H", "2a", 0.4937, 0.503, 0.0313], ["O", "2a", 0.2262, 0.8714, 0.8346], ["O", "2a", 0.2658, 0.7225, 0.0186], ["O", "2a", 0.3612, 0.3294, 0.0623], ["N", "2a", 0.1013, 0.4068, 0.8103]]}}, "values": {"formation_energy_eV_per_atom": -0.214, "energy_above_hull_meV_per_atom": 164, "cohesive_energy_eV_per_atom": 4.78, "band_gap_eV": 4.32, "gap_is_direct": false, "least_direct_gap_eV": 4.33, "density_g_per_cm3": 1.38, "volume_Å3_per_atom": 8.26, "magnetic_order": "none", "covalent_groups_of_non_metals_per_formula_unit": {"C15H19NO3": 1}, "dimensions_of_bonding": 0, "is_polar": true, "nearest_neighbours_Å": {"H–O": 0.97, "C–H": 1.08, "C–O": 1.21, "C–C": 1.39, "C–N": 1.47}, "neighbours": {"C1": "2 H at 1.09 and 1.10 Å (107° apart), 1 N at 1.47 Å and 1 C at 1.52 Å (N–C–C 112°)", "C2 and C10": "1 H at 1.09 to 1.10 Å, 1 N at 1.48 Å and 2 C at 1.51 to 1.53 Å", "C3 and C11": "2 H at 1.09 Å (106 to 107° apart) and 2 C at 1.51 to 1.53 Å (C–C–C 112 to 117°)", "C4": "3 C (1 at 1.39, 1 at 1.40 and 1 at 1.51 Å)", "C5": "3 H at 1.09 Å and 1 C at 1.53 Å", "C6, C7, C12, C13 and C15": "1 H at 1.08 to 1.09 Å and 2 C at 1.39 to 1.40 Å (C–C–C 120 to 121°)", "C8": "2 O at 1.21 and 1.35 Å (119° apart) and 1 C at 1.51 Å", "C9 and C14": "1 H at 1.09 Å, 1 O at 1.42 to 1.46 Å and 2 C at 1.51 to 1.52 Å", "H1, H2, H3, H4, H5, H6, H7, H8, H9, H10, H11, H13, H14, H15, H16, H17, H18 and H19": "1 C at 1.08 to 1.10 Å", "H12": "1 O at 0.97 Å, facing 1 N at 2.12 Å (O–H···N 120°)", "O1": "1 C at 1.21 Å", "O2": "2 C at 1.35 and 1.46 Å (121° apart)", "O3": "1 H at 0.97 Å and 1 C at 1.42 Å", "N": "3 C (1 at 1.47 and 2 at 1.48 Å)"}, "lowest_mixture_of_other_formulas": [{"formula": "CH4", "space_group": "I-43m", "share_of_atoms": 0.329, "formation_energy_eV_per_atom": -0.258, "structure_is_from": "the Materials Project"}, {"formula": "C", "share_of_atoms": 0.329}, {"formula": "NH3·H2O", "space_group": "Pbca", "share_of_atoms": 0.184, "formation_energy_eV_per_atom": -0.675}, {"formula": "H2O", "space_group": "R-3", "share_of_atoms": 0.158, "formation_energy_eV_per_atom": -1.067, "structure_is_from": "the Materials Project"}], "energy_above_that_mixture_meV_per_atom": 164}, "measured": ["Measured at 150 K: a = 7.788 Å, b = 9.212 Å, c = 9.651 Å and β = 107.02° (The Journal of organic chemistry, 2014; COD 4030117). The relaxed volume is 5.2% smaller. In the measured cell, the relaxed fractional coordinates put every atom but H within 0.12 Å of its measured place, and every H within 0.25 Å. A measured place of H is often rough, above all where it was found with X-rays, which hardly see H and put it too near the atom that it is bonded to."], "notes_on_the_results": {"notes": ["DFT reaches this structure both by itself and after a learned potential has taken the relaxation's first steps. No distortion of lower symmetry was looked for, except any that an order of spins or orbitals brings, so the crystal may be unstable against one.", "Its volume ends 5% smaller than in the measured structure from which it began. The calculation leaves out thermal and zero-point expansion.", "The strongest bonds, judged by their lengths, form separate C₁₅H₁₉O₃N groups, and the shortest contact between those is H–H at 2.16 Å. Between atoms other than H it is C–O at 2.86 Å.", "No moments survive from a start with parallel spins.", "The band gap is indirect, from the zone-boundary point k = (0.5, 0, −0.5) to the zone-boundary point k = (0.5, 0, 0). The least direct gap lies at the zone-boundary point k = (0.5, 0, −0.5). Here k is in the reciprocal axes of the conventional cell."]}, "run_times": {"relaxation_and_ground_state": ["The learned potential PET-MAD, first guess at the structure, which DFT may not use (76 atoms): 62 s on 4 vCPUs (AMD EPYC).", "r²SCAN+rVV10 single point, 2 runs (76 atoms, 16 k-points, spin-polarised): 13 to 24 s each on 16 vCPUs.", "r²SCAN+rVV10 relaxation, 4 runs (76 atoms): from 13 s (20 k-points, 2 steps) to 61 s (16 k-points, 15 steps) on 16 vCPUs (Intel Xeon), summing to 2.5 min.", "r²SCAN+rVV10 single point with band energies, 3 runs (76 atoms, 20 k-points): from 24 s (bands at 10 k-points) to 93 s (bands at 70 k-points) on 16 vCPUs (Intel Xeon), summing to 2.5 min.", "Together these used 93 vCPU-minutes."]}}